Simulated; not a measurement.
{"formula": "Cs2CdI4", "space_group": "P2_1/m", "property": "Bader charges", "method": {"name": "r²SCAN+rVV10, with Bader's analysis of the density", "program": "our DFT code", "known_error": "In our tests on over 100 crystals, our DFT code's and VASP's mean charges of an element differed by 0.01 e in the median, and by about 0.3 e at most, in perchlorates, where our DFT code's match a calculation with all the electrons."}, "notes": ["A Bader charge is not an oxidation state: in a salt it's usually smaller, and in an alloy it also counts how the atoms share the space.", "Our own script averages the atoms' charges, and gives any maximum of the density on a bond between two like atoms of a non-metal or metalloid to those atoms.", "The values leave out spin–orbit coupling.", "The remaining notes are on the crystal's structure and ground state.", "The gap of a halide in r²SCAN+rVV10 is typically 25 to 35% too narrow, by our tests.", "With spin–orbit coupling a gap in r²SCAN+rVV10 is usually too narrow, so it needn't be nearer the real one than the gap without."], "structure": {"cell": {"a": 7.784, "b": 8.287, "c": 11.015, "beta": 110.95}, "sites": [["Cs", "2e", 0.1575, 0.25, 0.4655], ["Cs", "2e", 0.712, 0.25, 0.9084], ["Cd", "2e", 0.5895, 0.25, 0.2793], ["I", "2e", 0.2155, 0.25, 0.1386], ["I", "2e", 0.6891, 0.25, 0.5517], ["I", "4f", 0.2401, 0.0142, 0.786]], "relaxed_in": "r²SCAN+rVV10", "starting_structure": "a measured one from the Crystallography Open Database"}, "values": {"mean_charges_e": {"Cs": 0.83, "Cd": 0.78, "I": -0.61}, "mean_basin_volumes_Å3": {"Cs": 41.5, "Cd": 22.4, "I": 56.2}}, "ground_state": {"method": "r²SCAN+rVV10", "program": "our DFT code", "energy_above_hull_meV_per_atom": 0, "magnetic_order": "none"}, "run_times": {"this_property": ["Our DFT code, r²SCAN+rVV10 single point with Bader charges (14 atoms, 72 k-points): 16 s on 16 vCPUs (AMD EPYC)."]}}